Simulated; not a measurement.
{"formula": "Ta3Nb4Mo2", "space_group": "C2/m", "property": "optical response and colour of a metal", "method": {"name": "r²SCAN", "program": "dft", "known_error": "In our tests on 21 metals, its reflectance near 633 nm missed the measured one by 4 percentage points in the median, but by 19 to 28 in copper, TiN and AuAl₂, and in an earlier test by 38 in VN."}, "notes": ["The spectrum is that of independent particles, without local fields or spin–orbit coupling. The free electrons' damping isn't calculated, but taken as 0.1 eV. The transitions between bands are smeared by 0.1 eV, and their lifetimes, which would smooth peaks and dips, are left out.", "A reflectance is a flat surface's at normal incidence, and the colour is that of its mirror reflection in daylight. They and ε are means over polarisations. The film is free-standing and has that mean ε, and the sunlight is AM1.5G. The sphere is far smaller than the wavelength, and a value for a range is a mean over photon energy.", "The lowest plasmon is taken as the first energy at which ε₁ rises through zero with an ε₂ under 2, or under 5 if that zero is sharp. The strongest peak of energy loss can lie far higher. Over 8 eV ε₁ often grazes zero, so the plasmon can be many eV wide, and another zero could have counted. Its energy hasn't been tested against measurement."], "structure": {"cell": {"a": 13.929, "b": 3.244, "c": 7.308, "beta": 108.46}, "sites": [["Ta", "2a", 0, 0, 0], ["Ta", "4i", 0.1117, 0, 0.6784], ["Nb", "4i", 0.2192, 0, 0.3257], ["Nb", "4i", 0.4431, 0, 0.6651], ["Mo", "4i", 0.3309, 0, 0.9986]], "relaxed_in": "r²SCAN", "starting_structure": "a calculated one from the Alexandria database"}, "values": {"unscreened_plasma_energy_of_free_electrons_eV": 6.76, "least_unscreened_plasma_energy_over_polarisations_eV": 5.97, "polarisation_of_plasmon_and_onset": "in the direction in which the crystal conducts best", "lowest_plasmon_eV": 14.05, "interband_onset_eV": null, "reflectance_percent": {"450 nm": 55, "550 nm": 55, "633 nm": 57, "650 nm": 57}, "permittivity_at_633_nm": {"ε1": -1.9, "ε2": 21}, "interband_ε2": {"0.5 eV": 103, "0.75 eV": 35, "1 eV": 20, "1.25 eV": 16, "1.5 eV": 17, "2 eV": 21, "3 eV": 19, "5 eV": 21}, "plasmonic_quality_−ε1/ε2_at_633_nm": 0.09, "colour_CIELAB": {"L*": 79, "a*": 1, "b*": 0, "C*": 1}, "sunlight_absorbed_by_an_opaque_piece_percent": 32, "daylight_through_a_10_nm_film_percent": 21, "width_of_hyperbolic_range_eV": 0.0, "absorption_of_a_small_sphere_in_water_um2_per_um3": {"400 to 700 nm": 12, "700 to 1350 nm": 4.7}, "mean_interband_ε2_from_800_to_2500_nm": 30}, "ground_state": {"method": "r²SCAN", "program": "dft", "energy_above_hull_meV_per_atom": 38, "magnetic_order": "none"}, "notes_on_the_results": {"notes": ["The free electrons' plasma energy is 6.76 eV (7.8 along b, 6.3 at 7° from c and 6.0 nearly perpendicular to the bc plane). The plasmon is given for light polarised in the direction in which the crystal conducts best. That polarisation's ε₁ first rises through zero at 2.44 eV, but with an ε₂ of 20 that is too damped to count as a plasmon. The lowest zero that is sharp, or has little loss, is the plasmon at 14.05 eV.", "Up to 8 eV, the mean ε₂ of the transitions between bands has local peaks of 21 at 2.7 eV and 21 at 5.0 eV. For light polarised in the direction in which the crystal conducts best, the ε₂ of the transitions between bands is already over 1 at 0.3 eV, the lowest energy that is looked at, so no onset is given. A clear window, in which it stays under 1 just above the plasmon, is looked for only where the plasmon lies under 5 eV.", "The absorption of a small sphere of it in water has no strong, clear peak between 0.5 and 5 eV, but rises to 26 μm² per μm³ by 5 eV. The sphere's plasmon needs ε₁ near −3.5 and a small ε₂.", "From 3.64 eV to 4.23 eV, ε₁ is negative for one polarisation and positive for another, and that is the widest of several such stretches. But to count as hyperbolic it has to be larger in size than ε₂ in both, and no such range is 0.05 eV wide. Within that stretch it comes nearest at 3.93 eV, where ε is −1.3 + 15i along b and 1.3 + 16i at 11° from c."]}, "run_times": {"this_property": ["r²SCAN single point with independent-particle optics (9 atoms, 441 k-points, 155 bands, k·p interpolation between the k-points): 60 s on 16 vCPUs (AMD EPYC)."]}}